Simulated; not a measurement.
{"formula": "YFeF5", "space_group": "C2/c", "property": "shifts of the vibrations at Γ with pressure", "method": {"name": "harmonic modes at Γ, from force constants by displacements in r²SCAN+U, in cells with 2% less and more volume, with the shape and atoms relaxed, in the same magnetic order", "program": "The DFT code, with our own scripts for the modes and their slopes", "known_error": "We haven't tested a magnet's slopes against measurement, but in 14 insulators without moments, half of 62 measured slopes, all under 10 cm⁻¹ per GPa, were met within 0.4."}, "notes": ["A Grüneisen parameter is −d ln ν/d ln V, and a slope is that times the frequency over the bulk modulus, both at zero pressure and 0 K.", "Under 50 cm⁻¹ neither a Grüneisen parameter nor a slope counts as a value, since a small error in the forces can change them much.", "In our tests, two codes' Grüneisen parameters differed by up to 0.15 for lines above 170 cm⁻¹, and mostly by up to 0.4 for those from 90 to 150, and none under 90 was compared. For a line near 90 cm⁻¹ that pressure softens fast, they were −5.9 and −4.4.", "Polar modes are taken at their transverse frequencies.", "The cell's angles change too, so the axes' changes needn't add up to the volume's.", "The remaining notes are on the crystal's structure and ground state.", "In our tests on five chlorides and bromides, the gap in r²SCAN with a U was up to 1.5 eV too narrow. We have tested no fluoride, whose gap may be several eV too narrow.", "r²SCAN+U can choose the wrong magnetic order, or give one to a crystal that really has none."], "caution": "Some of these results are doubtful; see the notes after them.", "structure": {"cell": {"a": 9.003, "b": 6.804, "c": 7.532, "beta": 114.16}, "sites": [["Y", "4e", 0, 0.4492, 0.25], ["Fe", "4a", 0, 0, 0], ["F", "4e", 0, 0.1238, 0.25], ["F", "8f", 0.0094, 0.3179, 0.9645], ["F", "8f", 0.2394, 0.0263, 0.6256]], "relaxed_in": "r²SCAN+U (U = 2.5 eV on Fe)", "starting_structure": "a calculated one from the Alexandria database"}, "values": {"highest_mode_slope_cm-1_per_GPa": 8.6, "highest_mode_gruneisen_parameter": 1.45, "least_gruneisen_parameter_of_modes_from_50_cm-1": -17.5, "modes": [{"frequency_cm-1": 39, "symmetry": "Bg", "allowed_in": "Raman", "gruneisen_parameter": null, "slope_cm-1_per_GPa": null, "kinetic_energy_and_motion": "F 99%"}, {"frequency_cm-1": 53, "symmetry": "Bg", "allowed_in": "Raman", "gruneisen_parameter": -17.5, "slope_cm-1_per_GPa": -10.1, "kinetic_energy_and_motion": "F 99%"}, {"frequency_cm-1": 82, "symmetry": "Ag", "allowed_in": "Raman", "gruneisen_parameter": -5.2, "slope_cm-1_per_GPa": -4.7, "kinetic_energy_and_motion": "F 99%"}, {"frequency_cm-1": 98, "symmetry": "Bu", "allowed_in": "infrared", "gruneisen_parameter": -2.9, "slope_cm-1_per_GPa": -3.0, "kinetic_energy_and_motion": "F 84%"}, {"frequency_cm-1": 101, "symmetry": "Au", "allowed_in": "infrared", "gruneisen_parameter": -3.0, "slope_cm-1_per_GPa": -3.3, "kinetic_energy_and_motion": "F 94%"}, {"frequency_cm-1": 111, "symmetry": "Bu", "allowed_in": "infrared", "gruneisen_parameter": -2.5, "slope_cm-1_per_GPa": -3.1, "kinetic_energy_and_motion": "F 63%, Y 30%"}, {"frequency_cm-1": 131, "symmetry": "Ag", "allowed_in": "Raman", "gruneisen_parameter": -1.6, "slope_cm-1_per_GPa": -2.3, "kinetic_energy_and_motion": "F 92%"}, {"frequency_cm-1": 132, "symmetry": "Au", "allowed_in": "infrared", "gruneisen_parameter": -2.1, "slope_cm-1_per_GPa": -3.1, "kinetic_energy_and_motion": "F 84%"}, {"frequency_cm-1": 143, "symmetry": "Bu", "allowed_in": "infrared", "gruneisen_parameter": -0.5, "slope_cm-1_per_GPa": -0.8, "kinetic_energy_and_motion": "Fe 50%, F 46%"}, {"frequency_cm-1": 153, "symmetry": "Ag", "allowed_in": "Raman", "gruneisen_parameter": -0.1, "slope_cm-1_per_GPa": -0.1, "kinetic_energy_and_motion": "Y 54%, F 46%"}, {"frequency_cm-1": 158, "symmetry": "Bu", "allowed_in": "infrared", "gruneisen_parameter": -0.8, "slope_cm-1_per_GPa": -1.4, "kinetic_energy_and_motion": "F 79%"}, {"frequency_cm-1": 167, "symmetry": "Bg", "allowed_in": "Raman", "gruneisen_parameter": 0.1, "slope_cm-1_per_GPa": 0.1, "kinetic_energy_and_motion": "F 81%, Y 19%"}, {"frequency_cm-1": 179, "symmetry": "Ag", "allowed_in": "Raman", "gruneisen_parameter": -0.07, "slope_cm-1_per_GPa": -0.1, "kinetic_energy_and_motion": "F 75%, Y 25%"}, {"frequency_cm-1": 186, "symmetry": "Au", "allowed_in": "infrared", "gruneisen_parameter": 1.21, "slope_cm-1_per_GPa": 2.5, "kinetic_energy_and_motion": "F 50%, Fe 47%"}, {"frequency_cm-1": 188, "symmetry": "Bg", "allowed_in": "Raman", "gruneisen_parameter": 0.27, "slope_cm-1_per_GPa": 0.6, "kinetic_energy_and_motion": "Y 76%, F 24%"}, {"frequency_cm-1": 193, "symmetry": "Au", "allowed_in": "infrared", "gruneisen_parameter": 1.46, "slope_cm-1_per_GPa": 3.1, "kinetic_energy_and_motion": "Fe 50%, F 44%"}, {"frequency_cm-1": 195, "symmetry": "Bu", "allowed_in": "infrared", "gruneisen_parameter": -0.07, "slope_cm-1_per_GPa": -0.1, "kinetic_energy_and_motion": "F 55%, Fe 33%"}, {"frequency_cm-1": 206, "symmetry": "Bu", "allowed_in": "infrared", "gruneisen_parameter": 0.05, "slope_cm-1_per_GPa": 0.1, "kinetic_energy_and_motion": "F 56%, Fe 36%"}, {"frequency_cm-1": 225, "symmetry": "Bg", "allowed_in": "Raman", "gruneisen_parameter": -0.08, "slope_cm-1_per_GPa": -0.2, "kinetic_energy_and_motion": "F 97%"}, {"frequency_cm-1": 232, "symmetry": "Au", "allowed_in": "infrared", "gruneisen_parameter": 0.99, "slope_cm-1_per_GPa": 2.5, "kinetic_energy_and_motion": "Fe 58%, F 42%"}, {"frequency_cm-1": 235, "symmetry": "Bu", "allowed_in": "infrared", "gruneisen_parameter": 3.09, "slope_cm-1_per_GPa": 7.9, "kinetic_energy_and_motion": "F 77%, Fe 18%; stretches Fe–F"}, {"frequency_cm-1": 244, "symmetry": "Bg", "allowed_in": "Raman", "gruneisen_parameter": 1.11, "slope_cm-1_per_GPa": 3.0, "kinetic_energy_and_motion": "Y 77%, F 23%"}, {"frequency_cm-1": 265, "symmetry": "Au", "allowed_in": "infrared", "gruneisen_parameter": 0.86, "slope_cm-1_per_GPa": 2.5, "kinetic_energy_and_motion": "F 77%"}, {"frequency_cm-1": 268, "symmetry": "Bg", "allowed_in": "Raman", "gruneisen_parameter": 1.57, "slope_cm-1_per_GPa": 4.6, "kinetic_energy_and_motion": "F 91%"}, {"frequency_cm-1": 275, "symmetry": "Ag", "allowed_in": "Raman", "gruneisen_parameter": 1.76, "slope_cm-1_per_GPa": 5.3, "kinetic_energy_and_motion": "F 100%"}, {"frequency_cm-1": 294, "symmetry": "Bu", "allowed_in": "infrared", "gruneisen_parameter": 0.95, "slope_cm-1_per_GPa": 3.0, "kinetic_energy_and_motion": "Fe 54%, Y 43%"}, {"frequency_cm-1": 297, "symmetry": "Au", "allowed_in": "infrared", "gruneisen_parameter": 1.86, "slope_cm-1_per_GPa": 6.0, "kinetic_energy_and_motion": "Fe 75%; stretches Fe–F"}, {"frequency_cm-1": 340, "symmetry": "Bu", "allowed_in": "infrared", "gruneisen_parameter": 2.81, "slope_cm-1_per_GPa": 10.4, "kinetic_energy_and_motion": "F 87%; stretches Fe–F"}, {"frequency_cm-1": 360, "symmetry": "Au", "allowed_in": "infrared", "gruneisen_parameter": 2.3, "slope_cm-1_per_GPa": 9.0, "kinetic_energy_and_motion": "F 77%, Y 21%"}, {"frequency_cm-1": 364, "symmetry": "Bg", "allowed_in": "Raman", "gruneisen_parameter": 2.37, "slope_cm-1_per_GPa": 9.4, "kinetic_energy_and_motion": "F 99%; stretches Fe–F"}, {"frequency_cm-1": 364, "symmetry": "Ag", "allowed_in": "Raman", "gruneisen_parameter": 1.87, "slope_cm-1_per_GPa": 7.4, "kinetic_energy_and_motion": "F 92%"}, {"frequency_cm-1": 399, "symmetry": "Ag", "allowed_in": "Raman", "gruneisen_parameter": 1.97, "slope_cm-1_per_GPa": 8.6, "kinetic_energy_and_motion": "F 96%; stretches Fe–F"}, {"frequency_cm-1": 418, "symmetry": "Bg", "allowed_in": "Raman", "gruneisen_parameter": 2.14, "slope_cm-1_per_GPa": 9.7, "kinetic_energy_and_motion": "F 93%; stretches Fe–F"}, {"frequency_cm-1": 424, "symmetry": "Au", "allowed_in": "infrared", "gruneisen_parameter": 1.71, "slope_cm-1_per_GPa": 7.9, "kinetic_energy_and_motion": "F 91%"}, {"frequency_cm-1": 464, "symmetry": "Bu", "allowed_in": "infrared", "gruneisen_parameter": 2.46, "slope_cm-1_per_GPa": 12.4, "kinetic_energy_and_motion": "F 86%; stretches Fe–F"}, {"frequency_cm-1": 481, "symmetry": "Bu", "allowed_in": "infrared", "gruneisen_parameter": 2.04, "slope_cm-1_per_GPa": 10.7, "kinetic_energy_and_motion": "F 84%; stretches Fe–F"}, {"frequency_cm-1": 540, "symmetry": "Bg", "allowed_in": "Raman", "gruneisen_parameter": 1.61, "slope_cm-1_per_GPa": 9.4, "kinetic_energy_and_motion": "F 94%; stretches Fe–F"}, {"frequency_cm-1": 542, "symmetry": "Au", "allowed_in": "infrared", "gruneisen_parameter": 1.58, "slope_cm-1_per_GPa": 9.3, "kinetic_energy_and_motion": "F 89%; stretches Fe–F"}, {"frequency_cm-1": 542, "symmetry": "Ag", "allowed_in": "Raman", "gruneisen_parameter": 1.45, "slope_cm-1_per_GPa": 8.6, "kinetic_energy_and_motion": "F 100%; stretches Fe–F"}], "bulk_modulus_GPa": 92, "percent_change_of_axes_for_1_percent_of_volume": {"a": 0.31, "b": 0.4, "c": 0.34}}, "ground_state": {"method": "r²SCAN+U", "program": "dft", "energy_above_hull_meV_per_atom": 62, "magnetic_order": "antiferromagnetic"}, "notes_on_the_results": {"notes": ["The line at 39 cm⁻¹ would turn imaginary within the range of volume, so its slope holds only close to the relaxed crystal.", "In its harmonic spectrum, by frozen waves, a mode at Γ or on the zone's boundary is too soft, beside the calculation's noise, to be sure of its frequency or that it's real."]}, "run_times": {"this_property": ["r²SCAN+U relaxation in a fixed cell, 9 runs (14 atoms, 192 k-points, spin-polarised): from 26 s (1 step) to 76 s (4 steps) on 16 vCPUs (AMD EPYC), summing to 7.4 min.", "r²SCAN+U finite-difference Γ-point phonons with their ground state, 3 runs (14 atoms, 48 k-points, spin-polarised): 4.0 to 5.4 min each on 16 vCPUs (AMD EPYC), summing to 15 min.", "Together these used 5.9 vCPU-hours."]}}